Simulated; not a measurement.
{"formula": "Hf2Zr2Pd", "space_group": "C2/m", "property": "orbital make-up of the electronic states", "method": {"name": "r²SCAN, with Löwdin's projections of the states", "program": "our DFT code", "known_error": "In our tests on 61 crystals, our DFT code and VASP agreed within 0.05 eV on a centre and 1 point on a share nine times in ten, but another choice of orbitals often changes a share by 10 to 60% of itself, and typically moves a centre by 0.1 eV, or by 0.3 for an early metal's d and 0.7 for a metal's p."}, "notes": ["Our DFT code projects the states on free atoms' orbitals, made orthogonal by Löwdin's method, and our own script averages over energy, so counts and shares are approximate.", "A shell's centre is the mean energy of the middle 80% of its filled states, over all its element's atoms, and its marks are the means around their 10% and 90% points. Its count includes its share of the bonds, so a formally empty shell has one too.", "Energies are from the Fermi level, and states are counted down to −12 eV, or −17 for Hf 5d and Zr 4d. A shell may have gaps between its marks, so its centre is a mean and needn't be a level. Weight in a distant band can pull a mark far out, and the centre too.", "Densities of states are of both spins, and are converged to about 5%, except beside narrow peaks and in dips. Those at the Fermi level are averaged over about 0.1 eV, so beside a steep edge they take in its tail.", "The rest of the states lies in shells that aren't named, such as most elements' outer s, or in no orbital, as between the atoms. Most metals' empty p shells aren't projected on, so their neighbours' counts and shares take in part of that weight.", "These states are calculated without spin–orbit coupling, which would split Hf 5d."], "values": {"filled_shells": {"Hf 5d": {"electrons_per_atom": 3.0, "centre_eV": -1.66, "lower_mark_eV": -4.0, "upper_mark_eV": -0.3}, "Zr 4d": {"electrons_per_atom": 3.1, "centre_eV": -1.58, "lower_mark_eV": -3.9, "upper_mark_eV": -0.3}, "Pd 4d": {"electrons_per_atom": 9.2, "centre_eV": -3.98, "lower_mark_eV": -4.6, "upper_mark_eV": -2.5}}, "states_at_the_fermi_level_per_eV_per_atom": 0.91, "mean_states_per_eV_per_atom_in_ranges_from_the_fermi_level": {"−1.5 to 0 eV": 0.99, "−0.3 to 0 eV": 0.95, "0 to 0.3 eV": 1.16, "0 to 1.5 eV": 1.04}, "shares_at_the_fermi_level_percent": {"Zr 4d": 42, "Hf 5d": 37, "Pd 4d": 5, "the rest": 15}, "states_at_the_fermi_level_per_eV_per_atom_of_its_element": {"Hf 5d": 0.85, "Zr 4d": 0.96, "Pd 4d": 0.22}}, "structure": {"cell": {"a": 11.154, "b": 3.337, "c": 7.87, "beta": 134.93}, "sites": [["Hf", "4i", 0.4125, 0, 0.6306], ["Zr", "4i", 0.2111, 0, 0.7985], ["Pd", "2a", 0, 0, 0]], "relaxed_in": "r²SCAN", "starting_structure": "a calculated one from the Alexandria database"}, "ground_state": {"method": "r²SCAN", "program": "our DFT code", "energy_above_hull_meV_per_atom": 81, "magnetic_order": "none"}, "notes_on_the_results": {"notes": ["Within 1.5 eV of the Fermi level the density of states, per eV and atom and averaged over about 0.1 eV, is highest (1.29) at +0.25 eV. Within 1.5 eV of the Fermi level it is lowest (0.68) at the upper end of that range."]}, "run_times": {"this_property": ["Our DFT code, r²SCAN single point with density of states (5 atoms, 12×12×12 k-mesh, 21×21×21 k-mesh for the density of states): 95 s on 16 vCPUs (Intel Xeon)."]}}